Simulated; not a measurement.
{"material": "amorphous SiO₂/largely crystalline HfO₂ with an oxide layer of 75% Ba and 25% Ca", "family": "dipole layers between amorphous silica and largely crystalline hafnia", "design": {"dopant": "Ca", "codopant": "Ba", "share": 75}, "added_cations_1e14_per_cm2": {"Ba": 5.44, "Ca": 1.81}, "method": "Learned potentials made this structure. NEP89 quenched the two films, and PET-MAD relaxed them, and then, with every mass set to 25 u, melted the middle of the stack at 5000 K, held it at 3200 K for 4.5 ps, cooled it to 1400 K in 9 ps and then to 100 K, and relaxed it. r²SCAN at 500 eV (PAW, Γ point, dipole correction) then relaxed it for up to 12 steps, towards 0.12 eV/Å. Atoms tagged 0 stayed where the potentials put them, and those tagged 2 moved as one body. The undoped stacks' and crystalline oxides' values were calculated beforehand in the DFT code, with the same PAW files. A threshold shift is the vacuum step of a blank, which is the same stack with a layer of HfO₂, less this stack's.", "check_against_measurements": "This method missed its check: for six elements, differences between mean shifts were 0.32 V off, where 0.25 was allowed and predicting no change gives 0.44. That supports a large change's direction, and not its size. The other quantities are unchecked. No measured shift was compared for Ba. No measured shift was compared for Ca.", "limits": "There is no silicon channel, gate metal or fixed charge, and the layer was put at the interface by hand. The potentials have no explicit long-range electrostatics. PET-MAD's energies favour large dipoles more than r²SCAN's do, so it probably exaggerates differences between layers. The slab's free faces can set its gap. The melt's height is fixed by an assumed volume for each oxide, which the added thickness mostly repeats.", "note": "This is one small glass. Its step scatters from glass to glass by 0.6 to 1.2 V, depending on the layer, so only the mean of many is a prediction. A state's shares are as the DFT code divides it among the atoms, and another division would give other shares.", "zero_of_the_shifts": "The blank only adds HfO₂ to HfO₂, which should shift nothing, yet its vacuum step lies 0.26 ± 0.05 V from that of the stack with no layer, for an unknown cause. So the zero of these shifts is unsure by about that much, and those from the blank were mostly more negative than the measured ones.", "threshold_shift_of_all_cells_V": {"mean": -1.33, "standard_error": 0.085, "cells": 128, "mean_from_the_stack_with_no_layer": -1.065}, "r2SCAN": {"vacuum_step_hafnia_less_silica_eV": -0.119, "slab_gap_eV": 3.954, "highest_filled_state_shares": {"O": 0.94, "Si": 0.0, "Hf": 0.05, "Ba": 0.0, "Ca": 0.0}, "lowest_empty_state_shares": {"O": 0.62, "Si": 0.37, "Hf": 0.0, "Ba": 0.01, "Ca": 0.0}, "threshold_shift_V": -1.5, "largest_force_left_eV_per_angstrom": 0.072, "dopants": {"Ba": {"effective_coordination_number": 5.95, "oxygen_bond_angstrom": 2.71, "share_of_its_oxygens_on_Si": 0.64, "share_of_its_oxygens_on_Hf": 0.43}, "Ca": {"effective_coordination_number": 4.56, "oxygen_bond_angstrom": 2.323, "share_of_its_oxygens_on_Si": 0.6, "share_of_its_oxygens_on_Hf": 0.5}}, "Si_O_Si_bridges": 43, "oxygens_on_one_Si": 11, "O_O_bonds": 0}, "structure_from_the_learned_potentials": {"cell_angstrom": [10.5, 10.5, 30.0], "elements": "O O O O O O Si Si O Si Si O Si Si O O O Si O O O O O Si O Si O O O O O O Si O O Si Si Si O Si O O O O Si O O O Si O O Si Si Si O Si O O O Si O Si O O O Si O O O Si O O O Hf O Hf O O Hf O O O O O Hf Hf O O O O O O Hf O Hf O O O O Hf O O O O O O Hf Hf Hf Hf O O Hf O O O Hf Hf O O O Hf O O O Hf Hf Hf O Hf O O O Hf Hf O O Hf O O O O O Hf Ba Ca O O O O Ba O Ba Ba O Ba O Ca Ba O", "tags": "0100101101011100000011111000011001011101100101010000111000100011111111112112211222121222121121121111222111121211222221222121222221211211121121111111111111111111", "positions_angstrom": [[6.141, 8.973, 7.665], [6.7, 5.85, 11.025], [9.391, 1.949, 9.425], [10.166, 5.298, 6.619], [1.032, 7.942, 10.369], [6.963, 2.756, 8.778], [8.329, 3.181, 9.519], [1.255, 0.436, 13.515], [1.742, 6.793, 5.847], [4.483, 8.853, 10.852], [8.683, 5.002, 7.225], [3.375, 6.712, 14.681], [6.666, 2.727, 11.9], [7.521, 3.463, 14.701], [5.403, 3.307, 6.82], [3.148, 7.397, 8.024], [1.824, 9.548, 8.348], [3.17, 6.574, 6.619], [3.683, 3.306, 8.798], [4.172, 9.455, 9.414], [6.681, 1.206, 12.271], [8.633, 10.101, 16.009], [1.321, 7.179, 12.914], [3.952, 3.405, 10.424], [4.839, 7.373, 10.418], [0.199, 6.823, 6.369], [8.494, 9.266, 6.941], [4.538, 7.1, 5.891], [6.724, 8.22, 5.37], [3.39, 3.335, 13.702], [2.812, 2.575, 11.198], [7.877, 6.436, 7.004], [0.592, 8.653, 8.935], [1.073, 7.634, 15.572], [10.077, 9.801, 9.418], [9.021, 0.383, 9.926], [1.573, 8.383, 11.85], [7.18, 10.076, 12.116], [7.638, 0.006, 9.179], [7.152, 6.905, 12.286], [6.607, 3.598, 13.291], [3.407, 5.007, 6.871], [8.854, 4.558, 8.798], [1.016, 2.033, 12.993], [5.357, 8.448, 6.308], [8.479, 6.254, 12.906], [4.016, 9.436, 6.65], [9.076, 3.634, 14.508], [8.147, 7.855, 6.159], [7.968, 3.675, 6.54], [6.979, 1.038, 6.832], [7.304, 10.127, 7.653], [2.685, 2.268, 12.808], [5.283, 5.874, 10.25], [7.287, 9.982, 13.808], [4.506, 4.257, 7.786], [0.11, 7.644, 7.771], [5.345, 5.358, 8.7], [5.895, 7.006, 13.294], [3.329, 9.028, 8.099], [9.567, 7.525, 5.391], [6.842, 2.643, 7.168], [7.998, 3.313, 11.105], [0.708, 0.27, 14.968], [7.634, 8.434, 11.842], [7.38, 0.269, 15.248], [4.051, 4.981, 10.911], [5.54, 9.693, 11.706], [2.938, 9.815, 17.147], [1.76, 6.625, 14.527], [0.83, 9.712, 12.481], [8.663, 0.151, 11.473], [10.309, 3.529, 24.628], [1.042, 1.744, 20.584], [8.511, 8.977, 19.427], [10.307, 10.22, 23.103], [5.058, 9.101, 22.816], [6.96, 4.942, 21.048], [3.211, 0.752, 18.379], [5.057, 6.379, 22.616], [5.058, 3.85, 22.806], [6.805, 3.53, 24.626], [3.728, 10.269, 20.854], [8.557, 9.105, 22.81], [5.204, 8.959, 20.36], [6.807, 4.968, 23.097], [10.31, 6.336, 24.568], [10.305, 1.086, 24.58], [1.248, 3.732, 19.859], [1.556, 9.1, 22.811], [9.649, 2.371, 20.263], [3.3, 5.105, 20.99], [1.556, 7.627, 24.2], [10.296, 0.046, 21.035], [3.09, 3.834, 19.059], [8.558, 3.854, 22.814], [7.842, 7.509, 16.765], [1.256, 0.814, 18.869], [10.024, 5.168, 21.008], [5.235, 5.849, 20.374], [5.065, 1.128, 22.619], [8.557, 6.382, 22.614], [3.304, 8.776, 24.63], [6.641, 10.423, 21.02], [3.129, 2.139, 20.295], [0.269, 7.502, 20.058], [7.383, 9.308, 17.684], [1.557, 2.38, 24.205], [7.352, 5.667, 17.404], [5.057, 7.629, 24.203], [7.158, 2.371, 20.35], [8.475, 6.025, 19.086], [10.31, 4.966, 23.097], [3.308, 6.333, 24.572], [1.562, 6.377, 22.614], [10.306, 8.777, 24.627], [3.307, 10.214, 23.102], [8.761, 7.282, 20.539], [6.807, 6.336, 24.571], [6.808, 8.778, 24.629], [8.558, 1.134, 22.619], [5.202, 1.848, 20.629], [1.559, 3.847, 22.81], [2.272, 5.64, 18.553], [3.309, 3.527, 24.627], [3.308, 4.966, 23.097], [8.556, 7.632, 24.199], [5.059, 2.382, 24.201], [3.31, 1.085, 24.571], [8.459, 0.639, 20.294], [1.553, 1.127, 22.622], [3.977, 7.435, 20.073], [5.661, 5.897, 18.312], [6.808, 10.22, 23.104], [8.466, 3.995, 20.039], [8.017, 0.672, 18.343], [7.267, 1.908, 15.265], [8.558, 2.382, 24.205], [3.054, 2.565, 17.49], [5.621, 8.917, 18.435], [6.812, 1.087, 24.579], [5.158, 1.034, 18.85], [8.11, 3.838, 18.057], [1.364, 5.887, 20.381], [4.521, 9.143, 14.318], [6.591, 2.249, 17.647], [6.741, 4.479, 15.723], [3.156, 8.746, 11.806], [1.135, 5.152, 14.516], [6.616, 7.5, 20.735], [3.647, 7.403, 17.397], [2.92, 0.673, 13.281], [10.232, 4.617, 12.413], [0.78, 3.008, 15.852], [6.128, 10.288, 16.155], [0.36, 9.306, 17.504], [5.031, 3.747, 19.653], [4.762, 5.124, 13.836], [9.369, 8.235, 14.277], [5.399, 2.913, 10.922]]}, "structure_after_r2SCAN": {"cell_angstrom": [10.5, 10.5, 30.0], "elements": "O O O O O O Si Si O Si Si O Si Si O O O Si O O O O O Si O Si O O O O O O Si O O Si Si Si O Si O O O O Si O O O Si O O Si Si Si O Si O O O Si O Si O O O Si O O O Si O O O Hf O Hf O O Hf O O O O O Hf Hf O O O O O O Hf O Hf O O O O Hf O O O O O O Hf Hf Hf Hf O O Hf O O O Hf Hf O O O Hf O O O Hf Hf Hf O Hf O O O Hf Hf O O Hf O O O O O Hf Ba Ca O O O O Ba O Ba Ba O Ba O Ca Ba O", "tags": "0100101101011100000011111000011001011101100101010000111000100011111111112112211222121222121121121111222111121211222221222121222221211211121121111111111111111111", "positions_angstrom": [[6.141, 8.973, 7.665], [6.712, 5.813, 11.014], [9.391, 1.949, 9.425], [10.166, 5.298, 6.619], [1.013, 7.869, 10.321], [6.963, 2.756, 8.778], [8.329, 3.177, 9.517], [1.21, 0.369, 13.397], [1.742, 6.793, 5.847], [4.466, 8.799, 10.84], [8.683, 5.002, 7.225], [3.293, 6.579, 14.587], [6.638, 2.664, 11.85], [7.414, 3.353, 14.666], [5.403, 3.307, 6.82], [3.148, 7.397, 8.024], [1.824, 9.548, 8.348], [3.17, 6.574, 6.619], [3.683, 3.306, 8.798], [4.172, 9.455, 9.414], [6.664, 1.141, 12.181], [8.51, 9.974, 16.012], [1.245, 7.086, 12.878], [3.94, 3.379, 10.42], [4.861, 7.349, 10.348], [0.199, 6.823, 6.369], [8.494, 9.266, 6.941], [4.538, 7.1, 5.891], [6.724, 8.22, 5.37], [3.467, 3.221, 13.628], [2.789, 2.532, 11.148], [7.877, 6.436, 7.004], [0.592, 8.653, 8.935], [0.965, 7.377, 15.562], [10.077, 9.801, 9.418], [9.02, 0.377, 9.941], [1.546, 8.276, 11.813], [7.152, 10.017, 12.092], [7.638, 0.006, 9.179], [7.142, 6.872, 12.28], [6.555, 3.51, 13.237], [3.407, 5.007, 6.871], [8.854, 4.558, 8.798], [1.004, 1.982, 12.921], [5.357, 8.448, 6.308], [8.464, 6.251, 12.929], [4.016, 9.436, 6.65], [8.968, 3.546, 14.498], [8.147, 7.855, 6.159], [7.968, 3.675, 6.54], [6.979, 1.038, 6.832], [7.304, 10.127, 7.653], [2.681, 2.2, 12.758], [5.291, 5.844, 10.258], [7.237, 9.926, 13.773], [4.506, 4.257, 7.786], [0.11, 7.644, 7.771], [5.345, 5.358, 8.7], [5.847, 6.957, 13.238], [3.329, 9.028, 8.099], [9.567, 7.525, 5.391], [6.842, 2.643, 7.168], [7.975, 3.286, 11.092], [0.594, 0.166, 14.815], [7.601, 8.393, 11.784], [7.291, 0.173, 15.229], [4.056, 4.952, 10.915], [5.498, 9.635, 11.715], [2.688, 9.484, 17.167], [1.679, 6.438, 14.469], [0.82, 9.642, 12.358], [8.667, 0.105, 11.477], [9.992, 3.235, 24.517], [0.742, 1.487, 20.494], [8.236, 8.743, 19.367], [9.99, 9.926, 22.992], [4.741, 8.807, 22.705], [6.658, 4.701, 20.941], [2.918, 0.448, 18.351], [4.74, 6.085, 22.505], [4.741, 3.556, 22.695], [6.489, 3.236, 24.515], [3.39, 9.981, 20.691], [8.24, 8.811, 22.699], [4.92, 8.726, 20.183], [6.49, 4.674, 22.986], [9.993, 6.042, 24.457], [9.988, 0.792, 24.469], [0.935, 3.459, 19.72], [1.24, 8.806, 22.7], [9.351, 2.112, 20.184], [2.996, 4.826, 20.872], [1.24, 7.333, 24.089], [10.003, -0.238, 20.926], [2.796, 3.563, 18.95], [8.242, 3.56, 22.703], [7.7, 7.332, 16.714], [0.958, 0.532, 18.799], [9.722, 4.871, 20.918], [4.938, 5.598, 20.257], [4.748, 0.834, 22.508], [8.241, 6.088, 22.503], [2.988, 8.482, 24.519], [6.333, 10.155, 20.923], [2.832, 1.908, 20.237], [-0.037, 7.205, 19.963], [7.172, 9.119, 17.598], [1.241, 2.086, 24.094], [7.144, 5.488, 17.33], [4.74, 7.335, 24.092], [6.85, 2.131, 20.288], [8.215, 5.787, 19.027], [9.993, 4.672, 22.986], [2.991, 6.039, 24.461], [1.245, 6.083, 22.503], [9.989, 8.483, 24.516], [2.99, 9.92, 22.991], [8.422, 7.035, 20.49], [6.49, 6.042, 24.46], [6.491, 8.484, 24.518], [8.242, 0.84, 22.508], [4.902, 1.608, 20.553], [1.242, 3.553, 22.699], [1.988, 5.374, 18.441], [2.992, 3.233, 24.516], [2.992, 4.672, 22.986], [8.24, 7.338, 24.088], [4.742, 2.088, 24.09], [2.993, 0.791, 24.46], [8.16, 0.389, 20.23], [1.237, 0.833, 22.511], [3.712, 7.182, 19.924], [5.44, 5.664, 18.201], [6.491, 9.926, 22.993], [8.161, 3.733, 19.952], [7.711, 0.482, 18.296], [7.162, 1.809, 15.236], [8.241, 2.088, 24.094], [2.798, 2.259, 17.412], [5.404, 8.641, 18.269], [6.495, 0.793, 24.468], [4.873, 0.735, 18.807], [7.806, 3.61, 17.973], [1.054, 5.573, 20.276], [4.434, 9.023, 14.276], [6.252, 2.032, 17.6], [6.565, 4.386, 15.607], [3.134, 8.606, 11.771], [1.121, 4.942, 14.427], [6.309, 7.258, 20.635], [3.437, 7.092, 17.26], [2.878, 0.59, 13.2], [10.162, 4.535, 12.421], [0.56, 2.728, 15.843], [5.993, 10.196, 16.078], [0.155, 8.772, 17.805], [4.746, 3.49, 19.504], [4.766, 5.039, 13.845], [9.405, 8.263, 14.263], [5.387, 2.859, 10.863]]}, "run_times": ["melt and quench of 2 cells with the learned potential PET-MAD, 64 runs (160 atoms): 2,040 to 4,809 s each on 4 vCPUs (AMD EPYC, Intel Xeon).", "r²SCAN relaxation, 128 runs (160 atoms): 93 to 1,182 s each on 16 vCPUs (AMD EPYC, Intel Xeon).", "HSE06 single point, 4 runs (160 atoms): 399 to 710 s each on 16 vCPUs (AMD EPYC, Intel Xeon)."]}